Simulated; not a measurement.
{"formula": "Ti3SnO8", "space_group": "Immm", "property": "core-level shift in X-ray photoemission", "of": {"line": "O 1s", "reference": "IrO₂, in space group 136"}, "method": {"name": "r²SCAN without spin–orbit coupling, with a core electron taken out of one atom in a supercell of 48 atoms, and the valence electrons relaxed (ΔSCF). Our own script subtracts the reference crystal's result", "program": "VASP 6.6.1, with our DFT code and pydefect 0.10.1 for a charged supercell's images", "known_error": "In our tests on 16 lines of oxides with a gap, 11 shifts were 0.4 to 1.5 eV above the measured ones, by 1.1 on average, and the others, which were Ti's and those of the narrow-gap Bi₂O₂Se, were up to 0.8 below them."}, "notes": ["The hole leaves the supercell charged. The screening part includes a correction of +0.43 eV for its periodic images, with the electrons' permittivity of 5.5 to 6.7 that our DFT code gives in r²SCAN.", "Counted from the valence band's top, as the known error's measurements of such crystals are too, a shift tells as much of that top as of the atom's charge. Counted from the Fermi level, as most spectra are, the line would lie higher by up to that top's real distance from the conduction band. The top is r²SCAN's, whose error differs between kinds of state, so a small shift between two crystals with unlike tops may be the functional's.", "The sites of O are numbered as the structure lists them, and a value without a site is the mean over its atoms.", "A positive shift is a higher binding energy than the reference's. The initial-state part is from the level's depth in the ground state, and the screening part is positive where the hole is screened less well than in the reference. Satellites, vibrations and surfaces are left out.", "The level's depth is from the crystal's own cell, and the screening part from two runs of the supercell with the same settings, with the hole and without. There the hole's atom is a species of its own, and the others may have softer PAW files.", "The reference was calculated at its measured structure.", "The remaining notes are on the crystal's structure and ground state.", "Another structure of this formula, one from Alexandria in space group P2, lies 14 meV per atom below the crystal.", "The gap in r²SCAN is typically 20 to 30% too narrow, by our tests."], "values": {"binding_energy_from_the_valence_band_top_eV": 528.13, "binding_energy_shift_eV": -1.87, "initial_state_part_eV": -3.0, "screening_part_eV": 1.13, "binding_energy_from_the_valence_band_top_by_site_eV": {"O1": 528.04, "O2": 528.15, "O3": 528.17}, "binding_energy_shift_by_site_eV": {"O1": -1.96, "O2": -1.85, "O3": -1.83}, "initial_state_part_by_site_eV": {"O1": -2.96, "O2": -3.02, "O3": -3.0}, "screening_part_by_site_eV": {"O1": 1.0, "O2": 1.17, "O3": 1.17}, "counted_from": "the valence band's top", "reference_counted_from": "the Fermi level"}, "structure": {"cell": {"a": 6.032, "b": 6.565, "c": 6.568}, "sites": [["Ti", "2a", 0, 0, 0], ["Ti", "4f", 0.2513, 0.5, 0], ["Sn", "2b", 0, 0.5, 0.5], ["O", "4i", 0, 0, 0.3072], ["O", "4j", 0.5, 0, 0.3105], ["O", "8n", 0.2384, 0.1997, 0]], "relaxed_in": "r²SCAN", "starting_structure": "an ordered model of a disordered alloy, made by putting other elements into a structure from the Materials Project or the Crystallography Open Database and relaxing it with the learned potential PET-OMat"}, "ground_state": {"method": "r²SCAN", "program": "our DFT code", "energy_above_hull_meV_per_atom": 37, "magnetic_order": "none"}, "run_times": {"this_property": ["Our DFT code, r²SCAN DFPT permittivity and Born charges with their ground state (12 atoms, 192 k-points, further k-points of its own for the field's response): 11 s on 16 vCPUs (AMD EPYC).", "pydefect, image-charge correction: 2 s on 4 vCPUs (AMD EPYC).", "Its runs, timed or not, include those on its reference."]}}